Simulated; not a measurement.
{"formula": "TiRuF6", "space_group": "R-3", "property": "refractive index and optical absorption", "method": {"name": "r²SCAN+U by independent particles, moved to HSE06's gap, without excitons, local fields, phonons or spin–orbit coupling", "program": "dft", "known_error": "In our tests on 54 crystals with direct gaps over 1.2 eV, it missed the refractive index measured below the gap by 3% on average, while Abbe numbers were about a quarter too high, and absorption near the edge was often only half the measured."}, "notes": ["The onsets share the error of HSE06's gap. In our tests on 13 compounds of Ru, Rh or Os without moments, to which it gave under 2.3 eV, HSE06's gap was always wider than the measured one, by 0.35 eV on average.", "Coordinates of k are in the reciprocal axes of the conventional cell.", "The remaining notes are on the crystal's structure and ground state.", "In our tests on five chlorides and bromides, the gap in r²SCAN with a U was up to 1.5 eV too narrow. We have tested no fluoride, whose gap may be several eV too narrow."], "caution": "Some of these results are doubtful; see the notes after them.", "values": {"refractive_index_at_long_wavelengths": 2.21, "electronic_permittivity": 4.89, "refractive_index_at_589_nm": 4.05, "refractive_index_at_589_nm_by_polarisation": {"across c": 3.89, "along c": 4.34}, "birefringence_at_long_wavelengths": 0.107, "birefringence_at_589_nm": 0.447, "abbe_number": null, "onset_of_direct_absorption_at_1_per_μm_eV": 2.07, "onset_above_band_gap_eV": 0.1, "onset_of_direct_absorption_at_10_per_μm_eV": 2.13, "direct_absorption_at_589_nm_per_μm": 5.5, "efficiency_of_an_ideal_solar_cell_0.5_μm_thick_by_direct_absorption_percent": 18.6}, "structure": {"cell": {"a": 5.123, "c": 13.739}, "sites": [["Ti", "3a", 0, 0, 0], ["Ru", "3b", 0, 0, 0.5], ["F", "18f", 0.0148, 0.3863, 0.7462]], "relaxed_in": "r²SCAN+U (U = 1.4 eV on Ti)", "starting_structure": "a calculated one from the Alexandria database"}, "ground_state": {"method": "r²SCAN+U", "program": "dft", "energy_above_hull_meV_per_atom": 69, "magnetic_order": "none"}, "notes_on_the_results": {"notes": ["Every transition is moved up by 1.01 eV, which makes the least direct gap 2.07 eV, as in HSE06. The band gap in HSE06 is 1.96 eV, and without phonons nothing is absorbed between the two.", "The transition across r²SCAN+U's least direct gap, at a point near k = (0, 0.33, 0.67), is weak: its Kane energy 2|p|²/m is 0.06 eV, as a mean over polarisations (0.05 across c and 0.07 along c). That is summed over the 2 transitions within about 0.03 eV of the lowest. No transition at that point up to 3.0 eV higher has a mean Kane energy of 1 eV. But absorption is strong just above that gap, so the transition across the least direct gap doesn't describe the edge.", "Up to 9 eV, the mean ε₂, smoothed by 0.1 eV, has 5 peaks, of which the lowest in energy and the most prominent are 22 at 2.3 eV, 1.7 at 3.6 eV, 1.3 at 4.8 eV and 3.5 at 7.5 eV.", "Light of 589 nm lies above the direct gap, so the index there is the real part of a complex one, which we haven't tested and which can change fast with the wavelength. The mean index doesn't rise from 656 nm to 486, where it is 3.01 and 0.76, so it has no Abbe number.", "Sunlight (AM1.5G) offers 15.4 mA/cm² above the band gap of 1.96 eV, of which a film 500 nm thick on a mirror, with no reflection at its front, absorbs 12.2 by direct transitions. With only the radiative loss of a perfect absorber with that gap, a film's efficiency would be 18.6%.", "Spin–orbit coupling, which is left out, narrows the least direct gap by 0.10 eV, and may move the onsets by as much."]}, "run_times": {"this_property": ["HSE06 single point with band energies (8 atoms, 196 k-points, bands at 5 k-points): 22 s on 16 vCPUs (AMD EPYC).", "r²SCAN+U single point with independent-particle optics (8 atoms, 432 k-points, 69 bands, k·p interpolation between the k-points): 38 s on 4 vCPUs (AMD EPYC).", "r²SCAN+U single point with independent-particle optics (8 atoms, 432 k-points, 1 k-point for the optics, 21 empty bands): 15 s on 4 vCPUs (AMD EPYC).", "Together these used 9.4 vCPU-minutes."]}}